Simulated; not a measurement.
{"formula": "La8Co3Pd2", "space_group": "C2/m", "property": "orbital make-up of the electronic states", "method": {"name": "r²SCAN, with Löwdin's projections of the states", "program": "our DFT code", "known_error": "In our tests on 61 crystals, our DFT code and VASP agreed within 0.05 eV on a centre and 1 point on a share nine times in ten, but another choice of orbitals often changes a share by 10 to 60% of itself, and typically moves a centre by 0.1 eV, or by 0.3 for an early metal's d and 0.7 for a metal's p."}, "notes": ["Our DFT code projects the states on free atoms' orbitals, made orthogonal by Löwdin's method, and our own script averages over energy, so counts and shares are approximate.", "A shell's centre is the mean energy of the middle 80% of its filled states, over all its element's atoms, and its marks are the means around their 10% and 90% points. Its count includes its share of the bonds, so a formally empty shell has one too.", "Energies are from the Fermi level, and states are counted down to −12 eV, or −17 for La 5d. A shell may have gaps between its marks, so its centre is a mean and needn't be a level. Weight in a distant band can pull a mark far out, and the centre too.", "Densities of states are of both spins, and are converged to about 5%, except beside narrow peaks and in dips. Those at the Fermi level are averaged over about 0.1 eV, so beside a steep edge they take in its tail.", "The rest of the states lies in shells that aren't named, such as most elements' outer s, or in no orbital, as between the atoms. Most metals' empty p shells aren't projected on, so their neighbours' counts and shares take in part of that weight.", "The d shell of La is wide enough to take in part of the neighbours' states, so its weight in the filled states and at the Fermi level can be too high.", "The f shell of La is empty in the free atom, so its count is mixed in from other states, and its weight in the filled states and at the Fermi level depends much on the projection.", "The remaining notes are on the crystal's structure and ground state.", "r²SCAN puts the magnetic metals Cr, Fe and Co too low in energy beside many of their compounds, so one that has been made can seem unstable, most of all where that element is among its competing phases."], "structure": {"cell": {"a": 13.381, "b": 8.395, "c": 6.968, "beta": 91.17}, "sites": [["La", "4i", 0.1091, 0, 0.3249], ["La", "4i", 0.3888, 0, 0.6402], ["La", "8j", 0.1193, 0.2377, 0.83], ["Co", "2a", 0, 0, 0], ["Co", "4h", 0, 0.2608, 0.5], ["Pd", "4i", 0.2608, 0, 0.9972]], "relaxed_in": "r²SCAN", "starting_structure": "a calculated one from the Alexandria database"}, "values": {"filled_shells": {"La 5d": {"electrons_per_atom": 2.1, "centre_eV": -1.7, "lower_mark_eV": -3.3, "upper_mark_eV": -0.3}, "La 4f": {"electrons_per_atom": 0.2, "centre_eV": -1.57, "lower_mark_eV": -3.3, "upper_mark_eV": -0.3}, "Co 3d": {"electrons_per_atom": 8.0, "centre_eV": -1.65, "lower_mark_eV": -2.2, "upper_mark_eV": -1.2}, "Pd 4d": {"electrons_per_atom": 9.2, "centre_eV": -3.66, "lower_mark_eV": -3.9, "upper_mark_eV": -3.2}}, "states_at_the_fermi_level_per_eV_per_atom": 0.79, "mean_states_per_eV_per_atom_in_ranges_from_the_fermi_level": {"−1.5 to 0 eV": 0.95, "−0.3 to 0 eV": 0.72, "0 to 0.3 eV": 0.98, "0 to 1.5 eV": 1.44}, "shares_at_the_fermi_level_percent": {"La 5d": 67, "Co 3d": 7, "La 4f": 6, "Pd 4d": 2, "the rest": 18}, "states_at_the_fermi_level_per_eV_per_atom_of_its_element": {"La 5d": 0.86, "La 4f": 0.08, "Co 3d": 0.24, "Pd 4d": 0.086}}, "ground_state": {"method": "r²SCAN", "program": "our DFT code", "energy_above_hull_meV_per_atom": 122, "magnetic_order": "none"}, "notes_on_the_results": {"notes": ["Within 1.5 eV of the Fermi level the density of states, per eV and atom and averaged over about 0.1 eV, is highest (3.06) at the lower end of that range. Within 1.5 eV of the Fermi level it is lowest (0.45) at −0.60 eV."]}, "run_times": {"this_property": ["Our DFT code, r²SCAN single point with density of states (13 atoms, 5×5×5 k-mesh, 10×10×10 k-mesh for the density of states): 89 s on 16 vCPUs (AMD EPYC)."]}}